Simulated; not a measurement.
{"formula": "MgNi3C", "space_group": "Pm-3m", "property": "relaxed structure and ground state", "method": {"name": "PBE0", "program": "dft", "in_general": "The crystal is relaxed with density functional theory in a plane-wave PAW code, using PBE0, a hybrid functional with a quarter of exact exchange, with spin. DFT starts from a learned potential's guess (PET-MAD or PET-OMat) where that lies near the starting structure, and from the starting structure too where the guess goes far. A few collinear magnetic orders are tried wherever a moment survives, and the relaxation keeps the starting symmetry unless such an order lowers it. All this is at 0 K, for perfectly ordered crystals, without zero-point energy, spin–orbit coupling, a Hubbard U or long-range dispersion forces. Here r²SCAN relaxes each crystal first and searches its magnetic orders. PBE0 then relaxes it again on a coarser k-mesh, and its energy is corrected to the usual mesh by the change that r²SCAN shows between the two. In HSE06, where we tested it, that leaves an error of about 2 meV per atom in an insulator, and up to 20 in a metal. Where both functionals give a crystal no moments and a gap of over 0.15 eV, and r²SCAN shows that the coarser mesh displaces its structure, that is corrected in the same way.", "caveats": ["Elemental Ni's magnetic order and energy are in doubt, since its d orbitals have several states. In our tests in HSE06, a ferromagnet of lower symmetry lay 0.05 eV per atom below the cubic one that was compared."]}, "notes": ["PBE0 began from r²SCAN's result, and ran on a coarser k-mesh. Its energy is corrected to the usual mesh by the change that r²SCAN shows between the two, which in a metal leaves it uncertain by 5 to 20 meV per atom.", "Elemental Ni's magnetic order and energy are in doubt, since its d orbitals have several states. In our tests in HSE06, a ferromagnet of lower symmetry lay 0.05 eV per atom below the cubic one that was compared."], "values": {"volume_Å3_per_atom": 10.75, "density_g_per_cm3": 6.56, "formation_energy_eV_per_atom": -0.099, "band_gap_eV": 0.0, "magnetic_order": "ferromagnetic", "net_spin_moment_μB_per_formula_unit": 0.33, "largest_atomic_spin_moment_μB": 0.1}, "structure": {"cell": {"a": 3.774}, "sites": [["Mg", "1a", 0, 0, 0], ["Ni", "3c", 0, 0.5, 0.5], ["C", "1b", 0.5, 0.5, 0.5]], "relaxed_in": "PBE0", "starting_structure": "a calculated one from the Materials Project", "before_relaxation": {"space_group": "Pm-3m", "cell": {"a": 3.784}, "sites": [["Mg", "1a", 0, 0, 0], ["Ni", "3c", 0, 0.5, 0.5], ["C", "1b", 0.5, 0.5, 0.5]]}}, "notes_on_the_results": {"notes": ["Relaxed MgNi₃C: space group Pm-3m, 5 atoms in the primitive cell, 10.75 Å³ per atom, 6.56 g/cm³", "Neighbours: Mg has 12 Ni at 2.67 Å [cuboctahedron]. Ni has 2 C at 1.89 Å (180° apart), 4 Mg at 2.67 Å and 8 Ni at 2.67 Å. C has 6 Ni at 1.89 Å [CNi₆ octahedron]. The shortest Mg–Mg distance is 3.77 Å.", "Formation energy: −0.099 eV per atom, from hcp Mg (space group P6_3/mmc), fcc Ni (space group Fm-3m, antiferromagnetic in the lowest state that our search found in PBE0, unlike the real metal) and graphite (space group P6_3/mmc).", "Magnetism: ferromagnetic, with a net moment of 0.33 μB per formula unit (μ₀M = 0.071 T). The moments within atomic spheres, whose radii are about 0.4 of each atom's shortest bond and so grow with it, are Ni 0.10, C 0.04 μB. This order is the lowest that a search in r²SCAN found from seven collinear starts. In r²SCAN itself, the best order with opposed spins lies 1.3 meV per Ni above parallel spins.", "r²SCAN had relaxed the crystal to 10.83 Å³ per atom.", "Band gap (PBE0): none, so it is a metal."]}, "run_times": {"this_calculation": ["r²SCAN single point, 16 runs: from 4 s (5 atoms, 1,458 k-points) to 38 s (10 atoms, 432 k-points, spin-polarised, light settings) on 4 vCPUs, summing to 3.1 min.", "r²SCAN relaxation (5 atoms, 686 k-points, spin-polarised, 5 steps): 7 s on 4 vCPUs (AMD EPYC).", "PBE0 single point, 2 runs (5 atoms, 256 k-points): 26 s and 66 s (spin-polarised) on 16 vCPUs.", "PBE0 relaxation, 2 runs (5 atoms, 256 k-points, 4 steps): 42 s and 2.0 min (spin-polarised) on 16 vCPUs (Intel Xeon).", "Together these used 80 vCPU-minutes."]}}